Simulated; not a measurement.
{"formula": "RaZnAm2S5", "space_group": "I4/mcm", "property": "Bader charges", "method": {"name": "r²SCAN, with Bader's analysis of the density", "program": "our DFT code", "known_error": "In our tests on over 100 crystals, our DFT code's and VASP's mean charges of an element differed by 0.01 e in the median, and by about 0.3 e at most, in perchlorates, where our DFT code's match a calculation with all the electrons."}, "notes": ["A Bader charge is not an oxidation state: in a salt it's usually smaller, and in an alloy it also counts how the atoms share the space.", "Our own script averages the atoms' charges, and gives any maximum of the density on a bond between two like atoms of a non-metal or metalloid to those atoms.", "Electrons between the atoms, as in an electride, count as an atom's unless the density has a maximum there.", "The values leave out spin–orbit coupling.", "The remaining notes are on the crystal's structure and ground state.", "Nearly all the compounds of Am and Ra from which the hull is built are copies of like elements' compounds, so a missing competing phase is likelier than usual.", "A partly filled 5f shell has several states in r²SCAN, and a calculation can end in one that is up to 0.1 eV per atom above the lowest, with another gap and another ranking of the magnetic orders. In our tests against measurement, r²SCAN bound trivalent americium too weakly, by about 0.8 eV for each Am atom, and tetravalent by 0.4. So it can make americium divalent where it really isn't.", "The ground state's moments on americium are the spins alone, without the orbital moments that spin–orbit coupling brings. In trivalent americium, the usual kind, the orbital moment cancels the spin, so americium may really have no moment.", "r²SCAN puts the filled 5f levels of americium too high and the empty ones too low, which can close a gap, and then makes its magnetic order unreliable.", "r²SCAN can give a metal moments that are too large, or that the real one lacks, and can choose the wrong order."], "caution": "The crystal's structure or ground state is in some doubt; see the notes after the results.", "values": {"mean_charges_e": {"Ra": 1.55, "Zn": 0.93, "Am": 1.75, "S": -1.19}, "mean_basin_volumes_Å3": {"Ra": 28.6, "Zn": 12.5, "Am": 19.7, "S": 26.1}}, "structure": {"cell": {"a": 7.832, "c": 13.775}, "sites": [["Ra", "4a", 0, 0, 0.25], ["Zn", "4b", 0, 0.5, 0.25], ["Am", "8h", 0.1649, 0.6649, 0], ["S", "4c", 0, 0, 0], ["S", "16l", 0.1485, 0.6485, 0.3671]], "relaxed_in": "r²SCAN", "starting_structure": "a guess, made by putting other elements into another crystal's structure, with its cell estimated from like compounds, by learned potentials and a fit to DFT's volumes"}, "ground_state": {"method": "r²SCAN", "program": "our DFT code", "energy_above_hull_meV_per_atom": 33, "magnetic_order": "ferromagnetic"}, "notes_on_the_results": {"notes": ["The remaining notes are on the crystal's structure and ground state.", "Spin–orbit coupling takes the ground state's density of states at the Fermi level from 0.62 to 0.90 per eV per atom. So large a change may come from a sharp peak, and is then unreliable."]}, "run_times": {"this_property": ["Our DFT code, r²SCAN single point with Bader charges (18 atoms, 256 k-points, spin-polarised): 54 s on 16 vCPUs (Intel Xeon)."]}}